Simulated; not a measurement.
{"formula": "YScO2Te", "space_group": "P2_1/m", "property": "orbital make-up of the electronic states", "method": {"name": "r²SCAN, with Löwdin's projections of the states", "program": "our DFT code", "known_error": "In our tests on 61 crystals, our DFT code and VASP agreed within 0.05 eV on a centre and 1 point on a share nine times in ten, but another choice of orbitals often changes a share by 10 to 60% of itself, and typically moves a centre by 0.1 eV, or by 0.3 for an early metal's d and 0.7 for a metal's p."}, "notes": ["Our DFT code projects the states on free atoms' orbitals, made orthogonal by Löwdin's method, and our own script averages over energy, so counts and shares are approximate.", "A shell's centre is the mean energy of the middle 80% of its filled states, over all its element's atoms, and its marks are the means around their 10% and 90% points. Its count includes its share of the bonds, so a formally empty shell has one too.", "What a shell has below the lowest energy that is counted, as in the 2s bands of N, O and F, is left out, so its count can be short.", "Energies are from the valence-band top, and states are counted down to −12 eV, or −17 for Te 5s. A shell may have gaps between its marks, so its centre is a mean and needn't be a level. Weight in a distant band can pull a mark far out, and the centre too.", "The shares of the highest filled and the lowest empty state are means over any states that are degenerate with them. Those within 0.3 eV can differ, since a flatter band nearby can outweigh that state.", "The rest of the states lies in shells that aren't named, such as most elements' outer s, or in no orbital, as between the atoms. Most metals' empty p shells aren't projected on, so their neighbours' counts and shares take in part of that weight.", "The d shells of Y and Sc are wide enough to take in part of the neighbours' states, so their weight in the filled states can be too high.", "These states are calculated without spin–orbit coupling, which would split Te 5p.", "The remaining notes are on the crystal's structure and ground state.", "The gap in r²SCAN is typically 20 to 30% too narrow, by our tests."], "values": {"filled_shells": {"Y 4d": {"electrons_per_atom": 1.4, "centre_eV": -4.34, "lower_mark_eV": -7.6, "upper_mark_eV": -1.6}, "Sc 3d": {"electrons_per_atom": 1.3, "centre_eV": -4.38, "lower_mark_eV": -6.1, "upper_mark_eV": -1.8}, "O 2p": {"electrons_per_atom": 4.9, "centre_eV": -4.64, "lower_mark_eV": -5.8, "upper_mark_eV": -3.1}, "Te 5s": {"electrons_per_atom": 1.7, "centre_eV": -10.71, "lower_mark_eV": -11.1, "upper_mark_eV": -9.8}, "Te 5p": {"electrons_per_atom": 4.8, "centre_eV": -2.14, "lower_mark_eV": -3.8, "upper_mark_eV": -0.9}}, "shares_within_0.3_eV_of_the_valence_band_top_percent": {"Te 5p": 82, "Y 4d": 9, "Sc 3d": 4, "O 2p": 4, "the rest": 1}, "shares_within_0.3_eV_of_the_conduction_band_bottom_percent": {"Sc 3d": 40, "Y 4d": 39, "O 2p": 6, "Te 5p": 1, "the rest": 14}, "shares_of_the_highest_filled_state_percent": {"Te 5p": 82, "Y 4d": 8, "Sc 3d": 5, "O 2p": 4, "the rest": 1}, "shares_of_the_lowest_empty_state_percent": {"Y 4d": 48, "Sc 3d": 31, "O 2p": 5, "the rest": 16}}, "structure": {"cell": {"a": 6.634, "b": 3.987, "c": 7.454, "beta": 108.28}, "sites": [["Y", "2e", 0.177, 0.25, 0.4276], ["Sc", "2e", 0.1423, 0.25, 0.9147], ["O", "2e", 0.982, 0.25, 0.6309], ["O", "2e", 0.9812, 0.25, 0.1092], ["Te", "2e", 0.5409, 0.25, 0.2455]], "relaxed_in": "r²SCAN", "starting_structure": "a calculated one from the Alexandria database"}, "ground_state": {"method": "r²SCAN", "program": "our DFT code", "energy_above_hull_meV_per_atom": 4, "magnetic_order": "none"}, "run_times": {"this_property": ["Our DFT code, r²SCAN single point with density of states (10 atoms, 112 k-points, 1,008-point k-mesh for the density of states): 22 s on 16 vCPUs (AMD EPYC)."]}}